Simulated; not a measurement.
{"material": "amorphous SiO₂/largely crystalline HfO₂ with an oxide layer of 75% Lu and 25% Be", "family": "dipole layers between amorphous silica and largely crystalline hafnia", "design": {"dopant": "Lu", "codopant": "Be", "share": 25}, "added_cations_1e14_per_cm2": {"Be": 1.81, "Lu": 5.44}, "method": "Learned potentials made this structure. NEP89 quenched the two films, and PET-MAD relaxed them, and then, with every mass set to 25 u, melted the middle of the stack at 5000 K, held it at 3200 K for 4.5 ps, cooled it to 1400 K in 9 ps and then to 100 K, and relaxed it. r²SCAN at 500 eV (PAW, Γ point, dipole correction) then relaxed it for up to 12 steps, towards 0.12 eV/Å. Atoms tagged 0 stayed where the potentials put them, and those tagged 2 moved as one body. The undoped stacks' and crystalline oxides' values were calculated beforehand in the DFT code, with the same PAW files. A threshold shift is the vacuum step of a blank, which is the same stack with a layer of HfO₂, less this stack's.", "check_against_measurements": "This method missed its check: for six elements, differences between mean shifts were 0.32 V off, where 0.25 was allowed and predicting no change gives 0.44. That supports a large change's direction, and not its size. The other quantities are unchecked. No measured shift was compared for Be. No measured shift was compared for Lu.", "limits": "There is no silicon channel, gate metal or fixed charge, and the layer was put at the interface by hand. The potentials have no explicit long-range electrostatics. PET-MAD's energies favour large dipoles more than r²SCAN's do, so it probably exaggerates differences between layers. The slab's free faces can set its gap. The melt's height is fixed by an assumed volume for each oxide, which the added thickness mostly repeats.", "note": "This is one small glass. Its step scatters from glass to glass by 0.6 to 1.2 V, depending on the layer, so only the mean of many is a prediction. A state's shares are as the DFT code divides it among the atoms, and another division would give other shares.", "zero_of_the_shifts": "The blank only adds HfO₂ to HfO₂, which should shift nothing, yet its vacuum step lies 0.26 ± 0.05 V from that of the stack with no layer, for an unknown cause. So the zero of these shifts is unsure by about that much, and those from the blank were mostly more negative than the measured ones. This layer's mean shift is negative from the blank and positive from the stack with no layer, so the calculation doesn't show which way it moves a threshold.", "threshold_shift_of_all_cells_V": {"mean": -0.246, "standard_error": 0.077, "cells": 128, "mean_from_the_stack_with_no_layer": 0.019}, "r2SCAN": {"vacuum_step_hafnia_less_silica_eV": -1.189, "slab_gap_eV": 4.261, "highest_filled_state_shares": {"O": 0.85, "Si": 0.0, "Hf": 0.02, "Lu": 0.11, "Be": 0.02}, "lowest_empty_state_shares": {"O": 0.39, "Si": 0.0, "Hf": 0.6, "Lu": 0.0, "Be": 0.0}, "threshold_shift_V": -0.501, "largest_force_left_eV_per_angstrom": 0.083, "dopants": {"Be": {"effective_coordination_number": 3.35, "oxygen_bond_angstrom": 1.61, "share_of_its_oxygens_on_Si": 0.14, "share_of_its_oxygens_on_Hf": 0.71}, "Lu": {"effective_coordination_number": 5.14, "oxygen_bond_angstrom": 2.21, "share_of_its_oxygens_on_Si": 0.47, "share_of_its_oxygens_on_Hf": 0.63}}, "Si_O_Si_bridges": 39, "oxygens_on_one_Si": 17, "O_O_bonds": 0}, "structure_from_the_learned_potentials": {"cell_angstrom": [10.5, 10.5, 29.0], "elements": "O O O O O O O O O Si O O Si Si O Si Si Si O O O O O O O Si O O O O O Si O O O O O O O O O O Si Si Si O Si O O O Si O O O Si Si O O Si Si Si O Si O Si Si O O Si O Si Si O Hf O O O O O O O Hf Hf O O O Hf Hf O Hf O O O Hf Hf O Hf O O O Hf O O O O O O Hf O O O O Hf O O Hf O Hf Hf O O O O Hf O Hf O O O O O Hf O Hf Hf O Hf Hf O Hf O Hf O O Lu O O Lu O O O Be O Lu O Lu Be Lu O O O Lu O", "tags": "1001000100101011101011011101100011011110001100100000001011101111101100002221211212211121211222111111121212112122211111221221121112222212212221221111111111111111111", "positions_angstrom": [[1.823, 1.947, 10.47], [7.977, 2.748, 6.99], [0.426, 9.484, 7.572], [3.308, 9.808, 12.667], [2.584, 2.646, 5.862], [4.185, 0.449, 6.324], [9.515, 9.741, 5.386], [1.51, 5.791, 9.906], [2.039, 4.202, 7.889], [7.746, 1.691, 8.185], [10.484, 9.637, 12.554], [6.371, 1.012, 7.729], [2.426, 0.8, 9.591], [0.568, 9.525, 5.946], [5.89, 8.876, 15.868], [5.234, 4.834, 9.801], [1.387, 6.226, 11.473], [9.56, 9.828, 8.36], [8.486, 0.457, 11.801], [1.297, 8.131, 5.448], [8.491, 6.143, 10.223], [4.214, 0.776, 10.002], [8.597, 4.931, 5.748], [8.342, 8.283, 11.676], [7.629, 2.088, 9.753], [1.481, 2.066, 15.008], [0.085, 3.268, 6.36], [7.984, 5.889, 12.768], [3.798, 2.465, 12.36], [8.351, 9.051, 7.605], [9.152, 0.88, 8.19], [5.559, 10.349, 6.982], [8.259, 1.79, 15.056], [10.392, 6.691, 11.858], [2.138, 6.81, 7.624], [2.179, 9.794, 10.142], [9.767, 9.516, 9.906], [6.657, 10.153, 10.176], [1.745, 4.932, 12.306], [9.245, 4.48, 8.332], [2.243, 1.184, 8.015], [7.773, 6.522, 7.7], [8.799, 6.724, 11.692], [2.972, 8.957, 11.365], [9.147, 3.828, 6.824], [1.614, 5.299, 5.566], [4.662, 2.12, 11.052], [8.038, 7.598, 5.363], [1.598, 0.23, 5.613], [6.657, 4.666, 8.959], [1.607, 3.85, 6.37], [4.051, 5.562, 8.882], [10.165, 6.702, 6.728], [6.602, 9.758, 5.842], [7.279, 0.981, 10.878], [1.216, 6.734, 6.289], [2.603, 0.845, 15.302], [7.091, 6.473, 15.226], [5.165, 9.759, 9.754], [2.69, 1.112, 6.445], [6.852, 8.082, 14.805], [2.336, 7.525, 11.67], [9.358, 9.523, 11.468], [4.441, 8.666, 10.633], [1.983, 10.099, 16.145], [8.066, 5.465, 8.88], [4.698, 3.285, 9.968], [6.064, 1.635, 11.691], [8.619, 6.443, 6.327], [5.19, 9.317, 8.214], [2.451, 5.576, 8.637], [8.099, 9.102, 5.993], [5.519, 3.927, 21.82], [4.05, 7.427, 23.207], [2.754, 2.18, 23.582], [1.91, 5.697, 19.885], [5.196, 9.177, 23.633], [6.935, 5.644, 20.093], [0.563, 1.721, 13.72], [8.049, 3.928, 21.63], [9.09, 2.33, 18.833], [6.636, 5.677, 22.111], [1.385, 2.18, 22.107], [2.236, 6.284, 16.001], [9.261, 9.019, 19.256], [6.974, 7.181, 17.92], [1.387, 9.179, 22.105], [8.075, 5.808, 16.813], [10.448, 2.177, 23.634], [2.546, 0.382, 19.496], [8.149, 8.967, 14.542], [2.755, 9.182, 23.58], [2.753, 5.683, 23.581], [4.05, 0.427, 23.21], [8.1, 4.0, 19.552], [3.126, 8.975, 15.966], [2.775, 3.767, 19.448], [4.576, 4.278, 18.744], [1.563, 2.157, 20.008], [3.922, 7.132, 17.818], [4.545, 3.007, 14.375], [2.8, 7.429, 21.623], [1.49, 9.172, 20.064], [5.194, 5.676, 23.632], [1.609, 10.427, 17.695], [8.004, 5.68, 23.586], [2.107, 4.152, 17.648], [5.527, 2.539, 18.157], [0.269, 3.93, 21.821], [6.409, 0.591, 18.018], [0.27, 7.429, 21.82], [10.448, 9.179, 23.633], [9.3, 7.428, 23.213], [0.531, 2.116, 16.29], [6.793, 2.317, 19.94], [6.063, 5.643, 13.24], [9.5, 7.283, 16.829], [10.241, 9.032, 17.511], [4.048, 3.926, 23.211], [8.05, 0.429, 21.628], [6.829, 9.118, 19.879], [8.006, 2.18, 23.587], [8.051, 7.428, 21.628], [9.16, 2.42, 16.749], [1.399, 7.77, 17.874], [6.637, 2.179, 22.112], [3.868, 1.812, 18.971], [5.584, 1.201, 14.397], [4.742, 3.005, 16.371], [2.799, 0.429, 21.624], [5.522, 0.429, 21.82], [9.302, 0.427, 23.211], [0.271, 0.429, 21.816], [1.385, 5.68, 22.107], [2.698, 7.622, 19.461], [5.196, 2.178, 23.637], [6.638, 9.178, 22.11], [8.003, 0.416, 19.204], [5.524, 7.428, 21.819], [9.3, 3.928, 23.214], [8.005, 9.181, 23.585], [8.061, 7.35, 19.571], [2.797, 3.929, 21.626], [10.447, 5.679, 23.635], [1.691, 2.923, 12.306], [7.246, 3.922, 17.636], [5.44, 5.405, 11.316], [9.549, 10.497, 14.227], [4.589, 5.067, 14.554], [6.444, 3.545, 13.782], [9.191, 5.645, 18.873], [6.922, 2.11, 14.327], [3.9, 9.343, 19.258], [0.684, 5.686, 17.28], [9.072, 0.255, 17.388], [5.546, 8.855, 17.981], [2.73, 7.561, 16.699], [3.86, 5.108, 16.674], [2.443, 3.259, 14.539], [9.55, 4.445, 16.408], [0.516, 9.646, 15.602], [4.552, 9.79, 14.338], [5.787, 7.814, 13.564]]}, "structure_after_r2SCAN": {"cell_angstrom": [10.5, 10.5, 29.0], "elements": "O O O O O O O O O Si O O Si Si O Si Si Si O O O O O O O Si O O O O O Si O O O O O O O O O O Si Si Si O Si O O O Si O O O Si Si O O Si Si Si O Si O Si Si O O Si O Si Si O Hf O O O O O O O Hf Hf O O O Hf Hf O Hf O O O Hf Hf O Hf O O O Hf O O O O O O Hf O O O O Hf O O Hf O Hf Hf O O O O Hf O Hf O O O O O Hf O Hf Hf O Hf Hf O Hf O Hf O O Lu O O Lu O O O Be O Lu O Lu Be Lu O O O Lu O", "tags": "1001000100101011101011011101100011011110001100100000001011101111101100002221211212211121211222111111121212112122211111221221121112222212212221221111111111111111111", "positions_angstrom": [[1.818, 2.008, 10.449], [7.977, 2.748, 6.99], [0.426, 9.484, 7.572], [3.249, 9.877, 12.657], [2.584, 2.646, 5.862], [4.185, 0.449, 6.324], [9.515, 9.741, 5.386], [1.519, 5.801, 9.915], [2.039, 4.202, 7.889], [7.746, 1.691, 8.185], [10.435, 9.636, 12.57], [6.371, 1.012, 7.729], [2.403, 0.834, 9.594], [0.568, 9.525, 5.946], [5.773, 8.901, 15.854], [5.232, 4.836, 9.796], [1.378, 6.246, 11.48], [9.56, 9.828, 8.36], [8.437, 0.439, 11.806], [1.297, 8.131, 5.448], [8.483, 6.125, 10.231], [4.181, 0.794, 10.006], [8.597, 4.931, 5.748], [8.32, 8.264, 11.664], [7.618, 2.076, 9.757], [1.376, 2.103, 15.009], [0.085, 3.268, 6.36], [7.935, 5.885, 12.775], [3.753, 2.505, 12.351], [8.351, 9.051, 7.605], [9.152, 0.88, 8.19], [5.559, 10.349, 6.982], [8.164, 1.823, 15.07], [10.364, 6.632, 11.874], [2.138, 6.81, 7.624], [2.115, 9.845, 10.155], [9.741, 9.511, 9.909], [6.605, 10.152, 10.2], [1.826, 4.988, 12.328], [9.245, 4.48, 8.332], [2.243, 1.184, 8.015], [7.773, 6.522, 7.7], [8.772, 6.705, 11.703], [2.907, 9.006, 11.368], [9.147, 3.828, 6.824], [1.614, 5.299, 5.566], [4.633, 2.142, 11.058], [8.038, 7.598, 5.363], [1.598, 0.23, 5.613], [6.657, 4.666, 8.959], [1.607, 3.85, 6.37], [4.051, 5.562, 8.882], [10.165, 6.702, 6.728], [6.602, 9.758, 5.842], [7.236, 0.982, 10.885], [1.216, 6.734, 6.289], [2.473, 0.868, 15.328], [7.016, 6.526, 15.213], [5.12, 9.768, 9.754], [2.69, 1.112, 6.445], [6.752, 8.127, 14.787], [2.258, 7.588, 11.68], [9.323, 9.512, 11.47], [4.363, 8.692, 10.623], [1.839, 10.125, 16.17], [8.066, 5.465, 8.88], [4.702, 3.286, 9.958], [6.031, 1.652, 11.7], [8.619, 6.443, 6.327], [5.19, 9.317, 8.214], [2.451, 5.576, 8.637], [8.099, 9.102, 5.993], [5.309, 3.963, 21.827], [3.839, 7.463, 23.215], [2.544, 2.216, 23.59], [1.706, 5.733, 19.859], [4.986, 9.213, 23.64], [6.738, 5.689, 20.101], [0.483, 1.752, 13.705], [7.838, 3.964, 21.637], [8.91, 2.384, 18.859], [6.426, 5.713, 22.118], [1.175, 2.216, 22.115], [2.085, 6.313, 16.035], [9.07, 9.064, 19.28], [6.802, 7.212, 17.918], [1.176, 9.215, 22.112], [7.935, 5.849, 16.831], [10.237, 2.213, 23.641], [2.378, 0.423, 19.515], [8.04, 9.024, 14.53], [2.544, 9.218, 23.587], [2.542, 5.719, 23.589], [3.839, 0.463, 23.217], [7.902, 4.047, 19.564], [2.991, 9.006, 16.007], [2.603, 3.791, 19.451], [4.412, 4.31, 18.768], [1.381, 2.19, 20.018], [3.768, 7.164, 17.842], [4.461, 3.068, 14.378], [2.589, 7.465, 21.63], [1.296, 9.207, 20.063], [4.984, 5.712, 23.64], [1.462, 10.479, 17.711], [7.793, 5.716, 23.594], [1.954, 4.163, 17.649], [5.351, 2.571, 18.168], [0.059, 3.966, 21.828], [6.236, 0.618, 18.022], [0.06, 7.465, 21.827], [10.237, 9.215, 23.64], [9.09, 7.464, 23.22], [0.399, 2.16, 16.271], [6.597, 2.354, 19.945], [6.008, 5.673, 13.241], [9.345, 7.341, 16.902], [10.091, 9.086, 17.562], [3.838, 3.962, 23.218], [7.839, 0.465, 21.636], [6.628, 9.144, 19.882], [7.795, 2.217, 23.595], [7.84, 7.464, 21.636], [9.036, 2.46, 16.772], [1.269, 7.826, 17.878], [6.426, 2.215, 22.12], [3.688, 1.845, 18.962], [5.489, 1.253, 14.411], [4.6, 3.041, 16.372], [2.589, 0.465, 21.631], [5.311, 0.465, 21.828], [9.092, 0.463, 23.219], [0.06, 0.465, 21.824], [1.174, 5.716, 22.114], [2.532, 7.67, 19.48], [4.986, 2.214, 23.645], [6.427, 9.214, 22.117], [7.819, 0.456, 19.214], [5.313, 7.464, 21.827], [9.089, 3.964, 23.222], [7.795, 9.217, 23.593], [7.876, 7.387, 19.581], [2.586, 3.965, 21.634], [10.236, 5.715, 23.642], [1.632, 2.974, 12.294], [7.075, 3.974, 17.644], [5.421, 5.413, 11.308], [9.456, 10.546, 14.207], [4.517, 5.114, 14.566], [6.378, 3.582, 13.792], [9.01, 5.69, 18.917], [6.83, 2.149, 14.346], [3.728, 9.38, 19.293], [0.544, 5.727, 17.354], [8.934, 0.312, 17.434], [5.371, 8.879, 17.984], [2.569, 7.595, 16.74], [3.713, 5.15, 16.686], [2.356, 3.28, 14.534], [9.422, 4.49, 16.466], [0.372, 9.679, 15.63], [4.43, 9.849, 14.374], [5.712, 7.844, 13.538]]}, "run_times": ["melt and quench of 2 cells with the learned potential PET-MAD, 64 runs (163 atoms): 2,660 to 5,688 s each on 4 vCPUs (AMD EPYC, Intel Xeon).", "r²SCAN relaxation, 128 runs (163 atoms): 134 to 571 s each on 16 vCPUs (AMD EPYC, Intel Xeon).", "HSE06 single point, 4 runs (163 atoms): 427 to 854 s each on 16 vCPUs (AMD EPYC, Intel Xeon)."]}